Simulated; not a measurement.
{"formula": "SrRh5As2", "space_group": "Immm", "property": "plasma frequency and Fermi velocity", "method": {"name": "r²SCAN", "program": "The DFT code and BoltzTraP2 26.3.1", "known_error": "In our tests on 28 metals, its plasma frequencies missed the measured ones by 13% in the median and were mostly too high, most of all in the magnets Fe and FeSn, at 1.7 and 2.6 times the measured."}, "notes": ["BoltzTraP2 interpolated the bands from 268 irreducible k-points. The sums over the Fermi surface are at 300 K, without spin–orbit coupling. The plasma frequency is Drude's, unscreened. All electrons are taken to have one mean free path λ, which isn't calculated. Correlations that make electrons heavier are left out."], "structure": {"cell": {"a": 3.958, "b": 7.006, "c": 9.711}, "sites": [["Sr", "2a", 0, 0, 0], ["Rh", "2d", 0.5, 0, 0.5], ["Rh", "8l", 0, 0.1932, 0.3499], ["As", "4j", 0.5, 0, 0.2576]], "relaxed_in": "r²SCAN", "starting_structure": "a calculated one from the Alexandria database"}, "values": {"plasma_frequency_eV": 3.48, "rms_fermi_velocity_1e5_m_per_s": 3.92, "resistivity_times_mean_free_path_1e-16_ohm_m2": 17.6, "lowest_plasma_frequency_eV": 3.08, "highest_plasma_frequency_eV": 3.87, "resistivity_times_mean_free_path_along_best_axis_1e-16_ohm_m2": 14.8, "resistivity_times_mean_free_path_along_worst_axis_1e-16_ohm_m2": 20.8}, "ground_state": {"method": "r²SCAN", "program": "dft", "energy_above_hull_meV_per_atom": 28, "magnetic_order": "none"}, "notes_on_the_results": {"notes": ["The plasma frequency is 3.87 eV along a, 3.45 along b and 3.08 along c, with a root mean square of 3.48. On their own k-mesh, these sums have 0.51 states per eV and atom at the Fermi level.", "The resistivity times λ is 14.8 × 10⁻¹⁶ Ω m² along a, 18.2 along b and 20.8 along c, with a harmonic mean of 17.6."]}, "run_times": {"this_property": ["r²SCAN single point with band energies (8 atoms, 320 k-points, bands at 98 k-points): 21 s on 4 vCPUs (AMD EPYC).", "r²SCAN single point with band energies, 2 runs (8 atoms, 320 k-points): 12 s (bands at 268 k-points) and 13 s (bands at 320 k-points) on 16 vCPUs (AMD EPYC).", "BoltzTraP2, band interpolation and Boltzmann transport, 2 runs (8 atoms, 6 bands): 4 s (98 irreducible k-points) and 7 s (268 irreducible k-points) on 4 vCPUs (Intel Xeon).", "Together these used 8.8 vCPU-minutes."]}}